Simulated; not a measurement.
{"formula": "WP5O15", "space_group": "P2_1/m", "property": "refractive index and optical absorption", "method": {"name": "r²SCAN+U+rVV10 by independent particles, moved to HSE06's gap, without excitons, local fields, phonons or spin–orbit coupling", "program": "dft", "known_error": "We have no test on magnets, and in our tests on 54 other crystals with direct gaps over 1.2 eV, it missed the refractive index measured below the gap by 3% on average."}, "notes": ["In a magnet one shift for all transitions is crude, and those within an ion's own shell, which colour many such crystals, are missing. Local fields would lower the index and the absorption most for light polarised perpendicular to its layers. In our tests on four layered semiconductors, that index less the one within the layers was 0.2 to 0.6 too high, so a large birefringence may be half the real one, and a small one many times too small or of the wrong sign. If p, d or f levels of W form a band edge, spin–orbit coupling mixes them, which can brighten a weak or forbidden transition, though not one that parity forbids, and can shrink the spread between polarisations.", "Spin–orbit coupling, which is left out, may change the gap and this spectrum.", "The onsets share the error of HSE06's gap. In our one test on a magnet of a 4d or 5d metal HSE06's gap was about 2 eV wider than the measured one, and in 44 magnetic insulators of 3d metals it missed by 0.7 eV on average.", "The remaining notes are on the crystal's structure and ground state.", "The magnetic orders were compared without spin–orbit coupling, which is strong on W, and can change which is lowest.", "r²SCAN+U+rVV10 can choose the wrong magnetic order, or give one to a crystal that really has none.", "A U can give moments to a compound with one d electron that really has none, as it does the metal SrVO₃, and VO₂, whose ions really pair."], "caution": "Some of these results are doubtful; see the notes after them.", "values": {"refractive_index_at_long_wavelengths": 1.69, "electronic_permittivity": 2.87, "refractive_index_at_589_nm": 1.73, "refractive_index_at_589_nm_by_polarisation": {"at 26° from a": 1.67, "along b": 1.67, "at 12° from c": 1.85}, "birefringence_at_long_wavelengths": 0.14, "birefringence_at_589_nm": 0.181, "abbe_number": null, "onset_of_direct_absorption_at_1_per_μm_eV": 2.88, "onset_above_band_gap_eV": 0.67, "onset_of_direct_absorption_at_10_per_μm_eV": 3.81, "direct_absorption_at_589_nm_per_μm": 0, "efficiency_of_an_ideal_solar_cell_0.5_μm_thick_by_direct_absorption_percent": 3.4}, "structure": {"cell": {"a": 5.19, "b": 13.76, "c": 8.347, "beta": 103.51}, "sites": [["W", "2a", 0, 0, 0], ["P", "2e", 0.0508, 0.25, 0.4564], ["P", "4f", 0.1559, 0.0812, 0.66], ["P", "4f", 0.4954, 0.1432, 0.9838], ["O", "2e", 0.3403, 0.25, 0.4842], ["O", "2e", 0.4509, 0.25, 0.0382], ["O", "2e", 0.8547, 0.25, 0.2995], ["O", "4f", 0.002, 0.5348, 0.2159], ["O", "4f", 0.0322, 0.6615, 0.4248], ["O", "4f", 0.2124, 0.6207, 0.9797], ["O", "4f", 0.2821, 0.0116, 0.5737], ["O", "4f", 0.3387, 0.0765, 0.0696], ["O", "4f", 0.381, 0.1424, 0.7955]], "relaxed_in": "r²SCAN+U+rVV10 (U = 3 eV on W)", "starting_structure": "a calculated one from the Alexandria database"}, "ground_state": {"method": "r²SCAN+U+rVV10", "program": "dft", "energy_above_hull_meV_per_atom": 100, "magnetic_order": "antiferromagnetic"}, "notes_on_the_results": {"notes": ["Every transition is moved up by 0.95 eV, which makes the least direct gap 2.21 eV, as in HSE06. That is also its band gap.", "The transition across r²SCAN+U+rVV10's least direct gap is forbidden or nearly so: its Kane energy 2|p|²/m is under 0.01 eV. No transition at that point up to 3.0 eV higher has a mean Kane energy of 1 eV.", "Direct absorption that is under 1 per μm, but can still matter in a thick piece, begins at the least direct gap of 2.21 eV.", "Some polarisation reaches 1 per μm at 2.87 eV, but from 2.98 to 3.42 eV none does, and only at 3.53 eV do they all. The first polarisation lies nearly perpendicular to the ab plane and the last nearly perpendicular to the bc plane, 89° apart. In between, the strongest absorption falls back to 0.08 per μm, at 3.03 eV.", "Up to 9 eV, the mean ε₂, smoothed by 0.1 eV, has peaks of 1.3 at 4.1 eV, 0.91 at 4.6 eV and 1.5 at 6.5 eV.", "The mean index rises by 0.0410 from 656 to 486 nm, for an Abbe number of 17.9, which doesn't count, since the crystal absorbs at or near those wavelengths.", "Sunlight (AM1.5G) offers 10.4 mA/cm² above the band gap of 2.21 eV, of which a film 500 nm thick on a mirror, with no reflection at its front, absorbs 2.0. With only the radiative loss of a perfect absorber with that gap, a film's efficiency would be 3.4%.", "A weaker band lies below the main absorption, and the onset at 1 per μm may be either's.", "HSE06 can hold up moments and open a false gap in a compound of a 4d or 5d metal that is really a metal, as many ruthenates and molybdates are.", "The remaining notes are on the crystal's structure and ground state.", "The gap in r²SCAN+U+rVV10 may be too narrow, but a U on Mo or W can also open a gap in a crystal that is really a metal."]}, "run_times": {"this_property": ["HSE06 single point with band energies (84 atoms, 4 k-points, bands at 6 k-points, spin-polarised): 1.7 min on 32 vCPUs (AMD EPYC).", "r²SCAN+U+rVV10 single point with independent-particle optics (84 atoms, 40 k-points, 525 bands, k·p interpolation between the k-points, spin-polarised): 5.4 min on 16 vCPUs (AMD EPYC).", "r²SCAN+U+rVV10 single point with independent-particle optics (84 atoms, 40 k-points, 1 k-point for the optics, 126 empty bands, spin-polarised): 7.3 min on 16 vCPUs (AMD EPYC).", "Together these used 4.3 vCPU-hours."]}}